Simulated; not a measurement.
{"formula": "Ca3Al2P4", "space_group": "C2/c", "property": "point defect", "of": {"defect": "Al vacancy"}, "method": {"name": "HSE06 supercell at one k-point, with the atoms held where r²SCAN left them after a search in PBEsol, and corrected for its size", "program": "VASP 6.6.1, with our DFT code for the band gap and the permittivities, and pydefect 0.10.1 for the correction", "known_error": "This sort of defect wasn't checked systematically, but donors' levels deeper than 0.1 eV were 0.3 eV from measured ones on average, and anion vacancies' 0.5 eV."}, "notes": ["Charges from +3 to −3 were calculated, in a supercell of 54 atoms whose images lie 9.8 Å apart. There, at one mean-value k-point, away from Γ, VASP relaxed 46 defect structures with PBEsol, and then, with r²SCAN, the best at each charge that the defect held. A relaxation stops, often at its first step in the second functional, once it is predicted to gain under 4 meV more in the first or 8 meV in the second, and that gain is counted. One that runs out of steps may have up to 50 meV left. The size correction (after Kumagai and Oba) uses a static permittivity of 14 to 22 by axis.", "The remaining notes are on the crystal's structure and ground state.", "The gap in r²SCAN is typically 20 to 30% too narrow, by our tests."], "caution": "Some of these results are doubtful; see the notes after them.", "values": {"host_band_gap_eV": 1.93, "stable_charges": [3, 1, -1, -3], "transition_levels": [{"charges": "+3/+1", "above_valence_band_eV": 0.16, "below_conduction_band_eV": 1.77}, {"charges": "+1/-1", "above_valence_band_eV": 0.63, "below_conduction_band_eV": 1.3}, {"charges": "-1/-3", "above_valence_band_eV": 1.03, "below_conduction_band_eV": 0.9}]}, "structure": {"cell": {"a": 12.631, "b": 9.821, "c": 6.46, "beta": 90.39}, "sites": [["Ca", "4e", 0, 0.0986, 0.25], ["Ca", "8f", 0.1206, 0.3708, 0.972], ["Al", "8f", 0.2037, 0.124, 0.5892], ["P", "8f", 0.1136, 0.3281, 0.4765], ["P", "8f", 0.1558, 0.0859, 0.9359]], "relaxed_in": "r²SCAN", "starting_structure": "a calculated one from the Materials Project"}, "ground_state": {"method": "r²SCAN", "program": "our DFT code", "energy_above_hull_meV_per_atom": 0, "magnetic_order": "none"}, "notes_on_the_results": {"notes": ["VASP then ran HSE06 on eight of the defect's structures and on the perfect cell, with the atoms held. Those are the states that were stable in r²SCAN or might become so, and the hybrid hasn't tested any other charge. The valence-band top is the perfect cell's highest level, moved by r²SCAN's step from its k-point to the true top, and the gap of 1.9 eV is HSE06's by our DFT code.", "As the Fermi level rises through the gap, the defect's charge goes from +3 to +1, then −1, then −3. (+3/+1) lies 0.16 eV above the valence-band top and 1.77 eV below the conduction-band bottom. It takes more than one electron at once (negative U), and there the charge +2 lies 0.18 eV higher. (+1/−1) lies 0.63 eV above the valence-band top and 1.30 eV below the conduction-band bottom. It takes more than one electron at once (negative U), and there the charge 0 lies 0.52 eV higher. (−1/−3) lies 1.03 eV above the valence-band top and 0.90 eV below the conduction-band bottom. It takes more than one electron at once (negative U), and there the charge −2 lies 0.16 eV higher.", "Counting from the valence-band top, the study from r²SCAN's energies, in the same gap, has (+3/+1) at 0.11 eV; (+1/−1) at 0.58 eV; (−1/−3) at 0.97 eV.", "At a charge of −3, its 4 nearest P (at first 2.35 to 2.41 Å away) move by 0.1 to 0.3 Å outwards. At a charge of −1, its 4 nearest P (at first 2.35 to 2.41 Å away) move by up to 0.3 Å outwards and 0.6 Å inwards, and two P have formed a bond of 2.31 Å. At a charge of +1, one P atom nearby moves 1.5 Å towards the site, and then has 2 P at 2.25 Å. At a charge of +3, one P atom nearby moves 2.4 Å, into the empty site, and then has 3 P at 2.21 to 2.26 Å.", "At a charge of −1 or above, the vacancy's holes can bond the anions around it in many ways. So further starting structures brought those anions together, or moved one towards the empty site. The most promising new structures, if any, were also relaxed in r²SCAN, and count where it finds them clearly lower. A still lower one isn't ruled out. That near the valence-band top, and at so high a charge, (+3/+1) may not lie in the gap at all, given the error of the correction for the cell's size.", "At a charge of +3 it has in effect become P on Al's site beside a vacancy of P. No barrier to that change was calculated, so a plain vacancy may persist, with other levels. Only the nearest neighbours are listed, so longer bonds may be left out."]}, "run_times": {"this_property": ["Our DFT code, r²SCAN single point (18 atoms, 24 k-points): 9 s on 4 vCPUs (Intel Xeon Platinum 8375C).", "Our DFT code, HSE06 single point with band energies (18 atoms, 36 k-points, bands at 1 k-point): 3.3 min on 16 vCPUs (AMD EPYC).", "Our DFT code, r²SCAN single point with band energies (18 atoms, 50 k-points, bands at 4 k-points): 17 s on 4 vCPUs (Intel Xeon 6975P-C).", "Our DFT code, r²SCAN DFPT Γ-point phonons, permittivity and Born charges with their ground state (18 atoms, 48 k-points, further k-points of its own for the field's response): 5.5 min on 4 vCPUs (Intel Xeon 6975P-C).", "pydefect, finite-size charge corrections, 66 runs: 2 to 5 s each on 4 vCPUs, summing to 2.7 min.", "Its runs, timed or not, include those on the perfect crystal, and the semilocal search for the defect's structures."]}}